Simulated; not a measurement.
{"formula": "Ba2FeSbO6", "space_group": "Fm-3m", "property": "band gap", "method": {"name": "HSE06, without phonons or spin–orbit coupling, but for the values that name the coupling", "program": "dft", "known_error": "In our tests on 44 magnetic insulators of 3d metals, HSE06 missed the measured gap, mostly an edge of absorption, by 0.7 eV on average, and was usually too wide."}, "notes": ["Whether the gap is direct is judged in the zone of the magnetic cell, which is twice as large as the crystal's primitive cell and folds its bands.", "Excitations within a partly filled d shell can absorb light far below this gap.", "That is with the moments along c, and is only an estimate, since a magnet's band edges may be other states in the two methods.", "The remaining notes are on the crystal's structure and ground state.", "r²SCAN+U can choose the wrong magnetic order, or give one to a crystal that really has none."], "values": {"band_gap_eV": 3.35, "gap_type": "indirect", "least_direct_gap_eV": 3.4, "band_gap_with_spin_orbit_eV": 3.34, "sizes_of_the_largest_moments_within_atomic_spheres_μB": {"Fe": 4.07}}, "structure": {"cell": {"a": 8.111}, "sites": [["Ba", "8c", 0.25, 0.25, 0.25], ["Fe", "4a", 0, 0, 0], ["Sb", "4b", 0.5, 0.5, 0.5], ["O", "24e", 0.253, 0, 0]], "relaxed_in": "r²SCAN+U (U = 2.5 eV on Fe)", "starting_structure": "a calculated one from the Alexandria database"}, "ground_state": {"method": "r²SCAN+U", "program": "dft", "energy_above_hull_meV_per_atom": 0, "band_gap_eV": 2.36, "band_gap_with_spin_orbit_eV": 2.35, "magnetic_order": "antiferromagnetic"}, "notes_on_the_results": {"notes": ["The gap with spin–orbit coupling is HSE06's, less the 0.01 eV that the coupling takes from the gap in r²SCAN+U on this structure."]}, "run_times": {"this_property": ["HSE06 single point with band energies (20 atoms, 32 k-points, bands at 2 k-points, spin-polarised): 44 s on 16 vCPUs (AMD EPYC)."]}}